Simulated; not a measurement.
{"material": "amorphous SiO₂/largely crystalline HfO₂ with an oxide layer of 75% Al and 25% Te", "family": "dipole layers between amorphous silica and largely crystalline hafnia", "design": {"dopant": "Al", "codopant": "Te", "share": 25}, "added_cations_1e14_per_cm2": {"Al": 5.44, "Te": 1.81}, "method": "Learned potentials made this structure. NEP89 quenched the two films, and PET-MAD relaxed them, and then, with every mass set to 25 u, melted the middle of the stack at 5000 K, held it at 3200 K for 4.5 ps, cooled it to 1400 K in 9 ps and then to 100 K, and relaxed it. r²SCAN at 500 eV (PAW, Γ point, dipole correction) then relaxed it for up to 12 steps, towards 0.12 eV/Å. Atoms tagged 0 stayed where the potentials put them, and those tagged 2 moved as one body. The undoped stacks' and crystalline oxides' values were calculated beforehand in the DFT code, with the same PAW files. A threshold shift is the vacuum step of a blank, which is the same stack with a layer of HfO₂, less this stack's.", "check_against_measurements": "This method missed its check: for six elements, differences between mean shifts were 0.32 V off, where 0.25 was allowed and predicting no change gives 0.44. That supports a large change's direction, and not its size. The other quantities are unchecked. Measured with Al alone, in other stacks: +40 mV for each 10¹⁴/cm² (Suarez-Segovia et al., IEEE Electron Device Letters), and +0.12 V for 0.56 nm of its oxide (Zheng et al., IEEE Transactions on Electron Devices, 2022). No measured shift was compared for Te.", "limits": "There is no silicon channel, gate metal or fixed charge, and the layer was put at the interface by hand. The potentials have no explicit long-range electrostatics. PET-MAD's energies favour large dipoles more than r²SCAN's do, so it probably exaggerates differences between layers. The slab's free faces can set its gap. The melt's height is fixed by an assumed volume for each oxide, which the added thickness mostly repeats.", "note": "This is one small glass. Its step scatters from glass to glass by 0.6 to 1.2 V, depending on the layer, so only the mean of many is a prediction. A state's shares are as the DFT code divides it among the atoms, and another division would give other shares.", "zero_of_the_shifts": "The blank only adds HfO₂ to HfO₂, which should shift nothing, yet its vacuum step lies 0.26 ± 0.05 V from that of the stack with no layer, for an unknown cause. So the zero of these shifts is unsure by about that much, and those from the blank were mostly more negative than the measured ones. This layer's mean shift is negative from the blank and positive from the stack with no layer, so the calculation doesn't show which way it moves a threshold.", "threshold_shift_of_all_cells_V": {"mean": -0.056, "standard_error": 0.079, "cells": 127, "mean_from_the_stack_with_no_layer": 0.21}, "r2SCAN": {"vacuum_step_hafnia_less_silica_eV": -2.315, "slab_gap_eV": 3.904, "highest_filled_state_shares": {"O": 0.95, "Si": 0.03, "Hf": 0.0, "Al": 0.01, "Te": 0.01}, "lowest_empty_state_shares": {"O": 0.42, "Si": 0.0, "Hf": 0.46, "Al": 0.01, "Te": 0.11}, "threshold_shift_V": 1.547, "largest_force_left_eV_per_angstrom": 0.224, "dopants": {"Al": {"effective_coordination_number": 4.11, "oxygen_bond_angstrom": 1.784, "share_of_its_oxygens_on_Si": 0.5, "share_of_its_oxygens_on_Hf": 0.38}, "Te": {"effective_coordination_number": 3.21, "oxygen_bond_angstrom": 1.91, "share_of_its_oxygens_on_Si": 0.43, "share_of_its_oxygens_on_Hf": 0.29}}, "Si_O_Si_bridges": 40, "oxygens_on_one_Si": 16, "O_O_bonds": 0}, "structure_from_the_learned_potentials": {"cell_angstrom": [10.5, 10.5, 29.0], "elements": "O Si Si O O Si Si O O Si O O O O O O Si Si O O O O O Si O O O O O Si O O Si Si Si O O O O O Si O Si O O Si O Si O O O O O O Si Si Si O Si O Si O O O O O Si Si Si O O O O O Hf O O O O O Hf O Hf O Hf O O O O Hf O O O O O Hf O Hf Hf O Hf O O Hf Hf O O O O Hf O O Hf O O Hf Hf O Hf Hf O Hf Hf O O O Hf O O O O Hf O Hf O O Hf Hf O O O O O O Al O O O Te O Al O O O Al O Al Te O Al Al O O O O", "tags": "100010010110110111110011000011111010011100101100100110011100101100100111222212212121221211222221122221211212112212211212111111212112211222111111111111111111111111111", "positions_angstrom": [[1.721, 2.416, 10.835], [0.858, 0.258, 6.615], [0.683, 7.931, 6.267], [0.767, 7.976, 7.897], [5.711, 2.791, 18.073], [5.648, 7.048, 6.521], [1.409, 3.101, 6.68], [2.522, 6.205, 15.339], [6.904, 7.275, 5.469], [5.208, 1.449, 10.721], [1.216, 7.008, 12.035], [8.52, 2.298, 8.142], [5.744, 2.317, 12.025], [3.853, 0.006, 13.906], [2.857, 6.079, 7.987], [4.727, 0.038, 11.342], [4.164, 6.308, 15.374], [6.441, 2.673, 13.481], [8.451, 7.952, 11.173], [1.85, 8.892, 10.235], [10.346, 3.455, 6.422], [1.143, 9.414, 5.733], [2.566, 2.471, 13.456], [8.469, 9.369, 10.372], [4.306, 6.373, 5.866], [8.108, 4.556, 6.921], [7.948, 8.412, 7.554], [8.141, 2.042, 5.669], [8.509, 0.006, 11.513], [7.632, 2.585, 9.492], [9.452, 5.622, 11.546], [1.103, 5.478, 9.96], [2.434, 7.816, 11.31], [8.178, 8.204, 5.933], [4.449, 9.673, 12.689], [1.36, 10.481, 8.138], [1.685, 6.778, 5.739], [3.958, 1.837, 9.722], [7.0, 9.378, 9.573], [3.158, 8.329, 19.769], [8.206, 0.493, 6.223], [6.148, 6.028, 7.67], [9.051, 1.968, 15.129], [6.993, 0.261, 7.318], [1.065, 4.379, 12.434], [0.547, 5.612, 11.494], [1.627, 2.932, 8.267], [8.802, 3.104, 6.746], [9.862, 9.454, 9.525], [5.395, 8.51, 7.251], [6.852, 3.969, 9.172], [8.572, 2.695, 10.778], [3.337, 6.77, 10.462], [9.749, 0.4, 6.737], [2.838, 5.842, 6.393], [2.656, 2.799, 9.583], [8.161, 6.362, 10.868], [6.776, 5.979, 11.544], [6.639, 9.308, 7.986], [1.596, 1.596, 6.047], [1.389, 2.743, 12.385], [2.412, 4.269, 6.107], [3.342, 8.546, 12.38], [6.482, 1.464, 9.731], [9.667, 7.594, 5.744], [8.064, 9.692, 5.228], [2.672, 5.652, 9.515], [0.899, 9.18, 8.988], [7.376, 5.182, 8.238], [8.256, 6.099, 9.252], [0.05, 1.925, 12.731], [3.379, 4.24, 9.75], [4.582, 6.518, 21.961], [4.252, 8.267, 23.772], [3.103, 10.018, 23.346], [7.061, 4.768, 23.725], [8.532, 4.726, 20.069], [9.505, 8.27, 23.769], [7.103, 10.021, 21.766], [3.267, 3.401, 18.382], [0.44, 1.268, 22.239], [7.992, 1.351, 16.169], [5.696, 4.767, 22.247], [0.41, 10.297, 18.073], [3.106, 3.017, 23.343], [1.808, 4.773, 23.722], [9.44, 3.555, 15.275], [7.109, 6.512, 21.764], [8.416, 8.275, 19.995], [7.099, 10.038, 19.65], [4.579, 3.018, 21.953], [4.578, 10.02, 21.961], [9.83, 6.521, 21.956], [1.807, 1.268, 23.712], [9.504, 4.773, 23.772], [2.041, 9.998, 19.584], [6.066, 6.524, 18.201], [8.359, 6.518, 23.349], [5.694, 1.27, 22.25], [9.502, 1.264, 23.767], [8.358, 3.019, 23.354], [1.244, 8.923, 15.508], [1.854, 3.022, 21.759], [1.848, 2.917, 19.639], [4.882, 4.691, 18.087], [7.11, 3.018, 21.768], [3.147, 1.233, 19.638], [9.83, 3.022, 21.964], [0.685, 1.135, 20.194], [1.486, 0.133, 16.251], [9.824, 10.018, 21.951], [7.063, 8.268, 23.718], [9.701, 4.533, 18.358], [1.854, 10.015, 21.758], [1.858, 6.517, 21.759], [7.168, 2.958, 19.586], [7.424, 6.426, 19.697], [4.248, 1.272, 23.771], [4.614, 7.999, 18.253], [3.106, 6.517, 23.347], [3.544, 6.179, 18.637], [4.265, 1.362, 17.935], [1.883, 6.712, 19.538], [0.74, 4.815, 17.038], [0.935, 4.833, 19.921], [1.016, 7.388, 17.764], [0.445, 4.772, 22.244], [5.873, 8.912, 12.979], [1.811, 8.27, 23.716], [0.598, 8.36, 20.067], [8.442, 1.212, 19.569], [8.357, 10.017, 23.348], [7.06, 1.272, 23.726], [9.714, 8.33, 18.475], [5.855, 8.403, 19.987], [4.25, 4.764, 23.766], [0.444, 8.271, 22.241], [5.692, 8.269, 22.247], [8.299, 9.65, 17.885], [5.97, 1.22, 20.149], [8.202, 3.45, 17.936], [5.936, 4.691, 20.032], [4.696, 4.997, 16.203], [3.043, 9.99, 17.782], [1.251, 7.242, 15.936], [5.813, 10.351, 17.833], [0.283, 2.671, 18.362], [4.374, 7.644, 16.338], [7.586, 8.734, 13.762], [4.825, 6.288, 13.927], [10.0, 1.182, 18.842], [6.798, 4.189, 13.646], [8.058, 1.879, 13.643], [7.526, 6.916, 14.045], [3.778, 1.653, 14.428], [5.442, 2.124, 14.608], [9.006, 1.593, 12.02], [0.656, 4.56, 15.177], [10.454, 6.311, 15.077], [6.363, 5.807, 13.24], [7.232, 10.392, 16.667], [3.155, 1.46, 16.147], [8.965, 6.492, 18.199], [10.444, 1.108, 15.41], [6.954, 9.209, 15.469]]}, "structure_after_r2SCAN": {"cell_angstrom": [10.5, 10.5, 29.0], "elements": "O Si Si O O Si Si O O Si O O O O O O Si Si O O O O O Si O O O O O Si O O Si Si Si O O O O O Si O Si O O Si O Si O O O O O O Si Si Si O Si O Si O O O O O Si Si Si O O O O O Hf O O O O O Hf O Hf O Hf O O O O Hf O O O O O Hf O Hf Hf O Hf O O Hf Hf O O O O Hf O O Hf O O Hf Hf O Hf Hf O Hf Hf O O O Hf O O O O Hf O Hf O O Hf Hf O O O O O O Al O O O Te O Al O O O Al O Al Te O Al Al O O O O", "tags": "100010010110110111110011000011111010011100101100100110011100101100100111222212212121221211222221122221211212112212211212111111212112211222111111111111111111111111111", "positions_angstrom": [[1.673, 2.365, 10.782], [0.858, 0.258, 6.615], [0.683, 7.931, 6.267], [0.767, 7.976, 7.897], [4.867, 2.687, 17.599], [5.648, 7.048, 6.521], [1.409, 3.101, 6.68], [1.92, 6.169, 14.872], [6.904, 7.275, 5.469], [5.137, 1.375, 10.624], [1.125, 7.0, 11.994], [8.52, 2.298, 8.142], [5.576, 2.175, 12.009], [4.024, -0.044, 13.746], [2.857, 6.079, 7.987], [4.644, -0.076, 11.119], [3.603, 6.232, 14.961], [6.237, 2.62, 13.439], [8.432, 7.92, 11.163], [1.845, 8.886, 10.227], [10.346, 3.455, 6.422], [1.143, 9.414, 5.733], [2.526, 2.401, 13.345], [8.463, 9.35, 10.365], [4.306, 6.373, 5.866], [8.108, 4.556, 6.921], [7.948, 8.412, 7.554], [8.141, 2.042, 5.669], [8.467, -0.034, 11.541], [7.6, 2.572, 9.465], [9.401, 5.571, 11.534], [1.054, 5.467, 9.916], [2.372, 7.786, 11.292], [8.178, 8.204, 5.933], [4.448, 9.589, 12.495], [1.36, 10.481, 8.138], [1.685, 6.778, 5.739], [3.922, 1.824, 9.633], [7.001, 9.374, 9.573], [2.082, 8.037, 19.33], [8.206, 0.493, 6.223], [6.148, 6.028, 7.67], [8.809, 2.042, 15.057], [6.993, 0.261, 7.318], [1.06, 4.372, 12.381], [0.497, 5.59, 11.447], [1.627, 2.932, 8.267], [8.802, 3.104, 6.746], [9.861, 9.453, 9.544], [5.395, 8.51, 7.251], [6.852, 3.969, 9.172], [8.491, 2.675, 10.781], [3.286, 6.735, 10.473], [9.749, 0.4, 6.737], [2.838, 5.842, 6.393], [2.628, 2.785, 9.562], [8.128, 6.329, 10.848], [6.727, 5.976, 11.502], [6.639, 9.308, 7.986], [1.596, 1.596, 6.047], [1.338, 2.73, 12.316], [2.412, 4.269, 6.107], [3.254, 8.52, 12.374], [6.445, 1.456, 9.693], [9.667, 7.594, 5.744], [8.064, 9.692, 5.228], [2.636, 5.631, 9.502], [0.899, 9.18, 8.988], [7.376, 5.182, 8.238], [8.262, 6.098, 9.239], [-0.042, 1.991, 12.663], [3.337, 4.223, 9.787], [3.545, 6.341, 21.41], [3.215, 8.09, 23.221], [2.066, 9.841, 22.796], [6.024, 4.591, 23.175], [7.697, 4.5, 19.516], [8.468, 8.094, 23.219], [6.066, 9.844, 21.216], [2.431, 3.187, 18.086], [-0.597, 1.091, 21.689], [7.917, 1.338, 16.227], [4.659, 4.59, 21.697], [-0.239, 10.168, 17.46], [2.069, 2.84, 22.793], [0.772, 4.596, 23.172], [9.084, 3.627, 15.378], [6.072, 6.335, 21.214], [7.389, 8.106, 19.342], [6.242, 9.912, 19.134], [3.542, 2.841, 21.402], [3.541, 9.844, 21.411], [8.794, 6.344, 21.406], [0.77, 1.091, 23.162], [8.467, 4.596, 23.222], [1.077, 9.801, 19.112], [5.174, 6.366, 17.805], [7.322, 6.341, 22.799], [4.658, 1.093, 21.7], [8.465, 1.087, 23.217], [7.321, 2.842, 22.804], [0.814, 8.96, 14.824], [0.817, 2.845, 21.209], [0.811, 2.697, 19.119], [3.993, 4.526, 17.656], [6.073, 2.841, 21.217], [2.103, 1.033, 19.274], [8.793, 2.845, 21.413], [-0.41, 0.907, 19.601], [1.086, 0.016, 15.864], [8.787, 9.841, 21.4], [6.026, 8.091, 23.167], [8.812, 4.358, 17.696], [0.817, 9.838, 21.208], [0.822, 6.34, 21.209], [6.323, 2.878, 19.056], [6.59, 6.197, 19.172], [3.212, 1.095, 23.221], [3.624, 7.829, 17.888], [2.069, 6.34, 22.797], [2.627, 5.994, 18.135], [3.575, 1.189, 17.848], [0.863, 6.431, 18.874], [0.291, 4.875, 16.957], [-0.072, 4.624, 19.464], [0.241, 7.481, 17.133], [-0.592, 4.595, 21.694], [5.87, 8.768, 12.588], [0.774, 8.093, 23.166], [-0.434, 8.122, 19.513], [7.468, 1.194, 19.078], [7.321, 9.84, 22.798], [6.023, 1.095, 23.176], [8.874, 8.192, 17.903], [4.805, 8.429, 19.449], [3.214, 4.587, 23.216], [-0.593, 8.094, 21.691], [4.655, 8.092, 21.697], [7.736, 9.811, 17.546], [4.884, 1.042, 19.59], [7.104, 3.594, 17.33], [5.023, 4.542, 19.555], [3.892, 4.836, 15.759], [2.442, 9.746, 17.485], [0.669, 7.34, 15.356], [5.239, 10.399, 17.318], [-0.729, 2.509, 17.818], [3.705, 7.561, 15.913], [7.469, 8.584, 13.549], [4.425, 6.195, 13.6], [8.921, 0.924, 18.023], [6.472, 4.158, 13.561], [7.887, 1.909, 13.613], [7.1, 6.867, 14.107], [3.671, 1.53, 14.336], [5.366, 1.99, 14.642], [8.928, 1.576, 12.002], [0.403, 4.578, 15.08], [9.959, 6.166, 14.735], [6.068, 5.776, 13.113], [6.648, 10.6, 16.258], [2.769, 1.255, 15.879], [8.206, 6.34, 17.69], [10.194, 1.217, 15.127], [6.73, 9.419, 15.05]]}, "run_times": ["melt and quench of 2 cells with the learned potential PET-MAD, 64 runs (165 atoms): 1,908 to 4,987 s each on 4 vCPUs (AMD EPYC, Intel Xeon).", "r²SCAN relaxation, 128 runs (165 atoms): 108 to 736 s each on 16 vCPUs (AMD EPYC, Intel Xeon).", "HSE06 single point, 4 runs (165 atoms): 373 to 729 s each on 16 vCPUs (AMD EPYC, Intel Xeon)."]}